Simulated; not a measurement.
{"material": "amorphous ScTaO₄ on 4H-SiC", "family": "amorphous insulators on GaN and silicon carbide", "design": {"channel": "4H-SiC", "host": "Sc", "guest": "Ta", "share": 0.5, "nitrogen": 0}, "what": "one cell of amorphous ScTaO₄", "formula": "Sc17Ta17O68", "method": "Quenched from the melt with the learned potential PET-MAD, which also gave the vibrations, and relaxed with its cell in r²SCAN (our DFT code). The gap with vibrations is from one snapshot, so its difference from the gap at rest is noisy. A gap is at Γ. It passes over one filled level for every 20 anions, and up to as many empty ones that are spread over fewer than ten atoms. The optical permittivity is from r²SCAN in VASP.", "check_against_measurements": {"summary": "Barriers for holes were compared with 18 photoemission values from three groups, mostly of simple oxides on GaN. A change of insulator within one group's values was 0.63 eV off, against 1.03 eV for predicting no change, but among the metal oxides alone it was hardly better than predicting no change. Barriers for electrons failed the same check (1.6 eV off, no better than no change), and oxynitrides, the interface's own dipole and the other properties are unchecked.", "properties": {"barrier for holes": {"bar": "missed, with an error in a change of 0.63 eV, where 0.5 was allowed and predicting no change gives 1.03", "least_change_taken_as_resolved": "0.65 eV"}}, "failed": {"barrier for electrons": "an error in a change of 1.63 eV, against a bar of 0.50 and 1.60 for predicting no change"}}, "known_limit": "Against 12 measured cases on GaN and SiC, ten of this method's conduction edges were within about 0.8 eV, as often high as low. MgO's was about 3 eV too low, and that of an oxide of Al and Ti 1.5 eV too high. So a change in the barrier for electrons between insulators was no better than predicting none.", "caveats": ["By our own rule, a cell is partly crystallised if its cations' strongest Bragg peak is over half a perfect crystal's. Glassy ones have 0.15 to 0.4 of it, and some lie between.", "The hybrid's gaps of these glasses can miss those of real films by about 2 eV either way. Silica's is 9.9 eV against a measured 8.9 (Afanas'ev and Stesmans, 2000), and MgO's barriers on GaN are 2.3 eV for holes and 0.1 for electrons, against a measured 1.2 and 2.8 (Supardan and colleagues, 2019)."], "quench_ps": 13.8, "partly_crystallised": false, "density_g_cm3": 5.708, "optical_permittivity_zz": 3.897, "gap_ev": {"r2scan": 4.114, "hse06": 5.227, "dielectric_dependent_pbe0": 6.058, "dielectric_dependent_pbe0_with_vibrations": 5.892}, "cations": {"Sc": {"anions_around": 5.941, "median_bond_angstrom": 2.124}, "Ta": {"anions_around": 5.882, "median_bond_angstrom": 1.986}}, "largest_force_left_ev_angstrom": 0.027, "structure_from_learned_potential": {"lattice_angstrom": [[11.291, 0.0, 0.0], [0.0, 11.291, 0.0], [0.0, 0.0, 11.291]], "sites_fractional": [["O", 0.9919, 0.8271, 0.0865], ["Sc", 0.5338, 0.4937, 0.3116], ["Sc", 0.6852, 0.0654, 0.298], ["O", 0.7026, 0.8255, 0.9512], ["Sc", 0.6368, 0.6175, 0.5506], ["O", 0.8198, 0.562, 0.3348], ["O", 0.2121, 0.1542, 0.5671], ["Sc", 0.2228, 0.5957, 0.3764], ["O", 0.723, 0.332, 0.6495], ["O", 0.9635, 0.4572, 0.8155], ["Ta", 0.0162, 0.9444, 0.9584], ["O", 0.319, 0.1162, 0.3679], ["O", 0.2753, 0.7915, 0.7595], ["O", 0.7592, 0.077, 0.7117], ["O", 0.1953, 0.4179, 0.375], ["Ta", 0.3296, 0.1745, 0.6982], ["O", 0.8578, 0.0905, 0.2566], ["O", 0.6402, 0.4803, 0.1448], ["Ta", 0.5917, 0.8102, 0.0946], ["O", 0.8588, 0.0269, 0.9891], ["O", 0.1235, 0.3623, 0.9323], ["Sc", 0.6456, 0.2084, 0.7603], ["O", 0.3006, 0.1265, 0.8576], ["O", 0.5767, 0.6009, 0.7226], ["O", 0.9235, 0.6001, 0.1406], ["O", 0.0785, 0.4527, 0.5833], ["O", 0.9184, 0.8337, 0.8606], ["O", 0.9405, 0.121, 0.5439], ["O", 0.5357, 0.6881, 0.9875], ["O", 0.3529, 0.1134, 0.0892], ["Ta", 0.9181, 0.1486, 0.7121], ["Ta", 0.1671, 0.7195, 0.6555], ["Ta", 0.5252, 0.0784, 0.0465], ["O", 0.4858, 0.2133, 0.6814], ["O", 0.0051, 0.6892, 0.6226], ["O", 0.3535, 0.0038, 0.6745], ["O", 0.2674, 0.6748, 0.5338], ["Ta", 0.8109, 0.4659, 0.2034], ["O", 0.6079, 0.4481, 0.4719], ["Sc", 0.4528, 0.7527, 0.3753], ["O", 0.0615, 0.1074, 0.0382], ["O", 0.6088, 0.6556, 0.3632], ["O", 0.0394, 0.6006, 0.3615], ["O", 0.1249, 0.4953, 0.1349], ["O", 0.7305, 0.7428, 0.16], ["Ta", 0.6378, 0.3548, 0.026], ["Sc", 0.7598, 0.7557, 0.3513], ["O", 0.2672, 0.3324, 0.726], ["O", 0.7957, 0.7004, 0.5204], ["Ta", 0.0291, 0.7186, 0.2322], ["Sc", 0.8571, 0.7167, 0.9989], ["O", 0.3542, 0.8944, 0.4521], ["Ta", 0.7976, 0.4408, 0.7916], ["Ta", 0.1152, 0.3599, 0.2466], ["O", 0.4957, 0.8263, 0.2254], ["Sc", 0.7572, 0.9603, 0.8525], ["O", 0.0479, 0.2387, 0.337], ["O", 0.6457, 0.982, 0.1215], ["Ta", 0.6019, 0.7226, 0.8285], ["Ta", 0.1243, 0.4203, 0.7435], ["O", 0.9489, 0.3591, 0.1634], ["O", 0.1027, 0.9944, 0.3772], ["O", 0.3903, 0.5925, 0.328], ["O", 0.1552, 0.8839, 0.5855], ["Ta", 0.377, 0.2001, 0.2445], ["Sc", 0.2077, 0.1953, 0.9973], ["O", 0.4387, 0.3446, 0.288], ["O", 0.7139, 0.8187, 0.7309], ["Sc", 0.8514, 0.7135, 0.7103], ["O", 0.2299, 0.2725, 0.1642], ["Ta", 0.0097, 0.4803, 0.0051], ["Sc", 0.402, 0.8359, 0.6259], ["O", 0.6415, 0.3824, 0.8608], ["Sc", 0.8957, 0.1581, 0.1024], ["Sc", 0.053, 0.2789, 0.5092], ["Sc", 0.9247, 0.0001, 0.3926], ["O", 0.5222, 0.7519, 0.5415], ["O", 0.1798, 0.5761, 0.7554], ["O", 0.4884, 0.8376, 0.7881], ["O", 0.461, 0.9312, 0.9994], ["Sc", 0.9284, 0.5561, 0.5006], ["O", 0.0167, 0.628, 0.9455], ["O", 0.7332, 0.2362, 0.0767], ["Ta", 0.727, 0.3261, 0.4765], ["O", 0.997, 0.0379, 0.7988], ["O", 0.6121, 0.0933, 0.8998], ["O", 0.8282, 0.4487, 0.0008], ["O", 0.8372, 0.2648, 0.8191], ["Sc", 0.3361, 0.9324, 0.8592], ["O", 0.8915, 0.3703, 0.4809], ["O", 0.8118, 0.534, 0.6521], ["O", 0.7443, 0.3484, 0.2994], ["O", 0.04, 0.2654, 0.697], ["O", 0.7456, 0.9303, 0.3859], ["O", 0.1761, 0.9223, 0.9344], ["O", 0.5011, 0.269, 0.0286], ["Ta", 0.225, 0.9994, 0.4814], ["O", 0.9405, 0.819, 0.3266], ["O", 0.7734, 0.6191, 0.8559], ["O", 0.6796, 0.1744, 0.4457], ["O", 0.1877, 0.7338, 0.2548], ["O", 0.5303, 0.131, 0.2224]]}, "structure_after_r2scan": {"lattice_angstrom": [[11.714, 0.241, -0.314], [0.241, 10.709, -0.272], [-0.314, -0.272, 11.448]], "sites_fractional": [["O", 0.9898, 0.8208, 0.0917], ["Sc", 0.5464, 0.4924, 0.314], ["Sc", 0.6952, 0.0709, 0.2899], ["O", 0.6915, 0.8343, 0.9328], ["Sc", 0.6484, 0.6475, 0.5527], ["O", 0.8468, 0.5451, 0.3338], ["O", 0.2022, 0.1575, 0.5645], ["Sc", 0.2568, 0.6443, 0.3781], ["O", 0.7118, 0.3274, 0.6483], ["O", 0.9588, 0.4539, 0.8067], ["Ta", 0.0243, 0.9389, 0.9718], ["O", 0.3159, 0.102, 0.3614], ["O", 0.249, 0.8132, 0.7536], ["O", 0.7628, 0.0529, 0.7412], ["O", 0.2533, 0.4535, 0.3649], ["Ta", 0.32, 0.1592, 0.7014], ["O", 0.8667, 0.0973, 0.2841], ["O", 0.6651, 0.4873, 0.1174], ["Ta", 0.5938, 0.8209, 0.0775], ["O", 0.8799, 0.0401, 0.02], ["O", 0.1141, 0.3547, 0.9386], ["Sc", 0.6413, 0.2044, 0.7491], ["O", 0.2872, 0.0949, 0.8477], ["O", 0.5652, 0.5871, 0.7056], ["O", 0.8953, 0.5892, 0.1295], ["O", 0.0708, 0.4321, 0.5799], ["O", 0.9023, 0.841, 0.8736], ["O", 0.9226, 0.0857, 0.5572], ["O", 0.5383, 0.6898, 0.9734], ["O", 0.3575, 0.1367, 0.0818], ["Ta", 0.9167, 0.1248, 0.7222], ["Ta", 0.1574, 0.7167, 0.6532], ["Ta", 0.5244, 0.107, 0.055], ["O", 0.4735, 0.1912, 0.7066], ["O", 0.9981, 0.6906, 0.6273], ["O", 0.3418, 0.9952, 0.6163], ["O", 0.2739, 0.6557, 0.5586], ["Ta", 0.814, 0.446, 0.1992], ["O", 0.6055, 0.467, 0.4811], ["Sc", 0.4798, 0.7799, 0.3564], ["O", 0.0783, 0.1002, 0.0587], ["O", 0.6245, 0.6616, 0.3534], ["O", 0.0645, 0.5782, 0.3504], ["O", 0.1056, 0.5263, 0.1348], ["O", 0.7314, 0.756, 0.1459], ["Ta", 0.6611, 0.343, 0.01], ["Sc", 0.7746, 0.7388, 0.3361], ["O", 0.2529, 0.3205, 0.7419], ["O", 0.8079, 0.7013, 0.5085], ["Ta", 0.0378, 0.6978, 0.2148], ["Sc", 0.843, 0.7213, 1.0], ["O", 0.3233, 0.8478, 0.4235], ["Ta", 0.7929, 0.4374, 0.7833], ["Ta", 0.1295, 0.4118, 0.274], ["O", 0.5047, 0.8506, 0.2039], ["Sc", 0.7557, 0.9959, 0.9088], ["O", 0.0629, 0.2934, 0.3548], ["O", 0.6593, 0.003, 0.1042], ["Ta", 0.5938, 0.7144, 0.812], ["Ta", 0.1091, 0.4131, 0.7382], ["O", 0.9611, 0.3587, 0.161], ["O", 0.0838, 0.0385, 0.3937], ["O", 0.4103, 0.6176, 0.3187], ["O", 0.1444, 0.8691, 0.5531], ["Ta", 0.3671, 0.2051, 0.2522], ["Sc", 0.2015, 0.2015, 0.0069], ["O", 0.4445, 0.34, 0.3071], ["O", 0.6942, 0.78, 0.7015], ["Sc", 0.8527, 0.7171, 0.7198], ["O", 0.2243, 0.2886, 0.1767], ["Ta", 0.9939, 0.4713, 0.9995], ["Sc", 0.3872, 0.8105, 0.6137], ["O", 0.6437, 0.3825, 0.8497], ["Sc", 0.9293, 0.1647, 0.1462], ["Sc", 0.0353, 0.2338, 0.5109], ["Sc", 0.9223, 0.9718, 0.4013], ["O", 0.5229, 0.777, 0.5296], ["O", 0.1648, 0.5752, 0.7594], ["O", 0.4667, 0.8264, 0.7788], ["O", 0.4755, 0.9518, 0.9843], ["Sc", 0.9277, 0.5477, 0.501], ["O", 0.994, 0.627, 0.9466], ["O", 0.768, 0.2591, 0.1127], ["Ta", 0.7182, 0.3308, 0.476], ["O", 0.0115, 0.0271, 0.8187], ["O", 0.6339, 0.1494, 0.9259], ["O", 0.8329, 0.422, 0.9745], ["O", 0.8386, 0.2568, 0.8106], ["Sc", 0.3262, 0.91, 0.885], ["O", 0.8773, 0.3507, 0.4863], ["O", 0.8128, 0.5352, 0.6482], ["O", 0.71, 0.37, 0.3056], ["O", 0.029, 0.2449, 0.6976], ["O", 0.7495, 0.9235, 0.3698], ["O", 0.1786, 0.8948, 0.9633], ["O", 0.5187, 0.2958, 0.0538], ["Ta", 0.2238, 0.993, 0.4706], ["O", 0.9481, 0.7947, 0.3225], ["O", 0.7643, 0.6141, 0.8547], ["O", 0.67, 0.1729, 0.4415], ["O", 0.1809, 0.7488, 0.2461], ["O", 0.5215, 0.1223, 0.2249]]}, "run_times": ["r²SCAN and HSE06 on the channel's crystal in our DFT code (8 atoms): 8 s on 16 vCPUs (Intel Xeon).", "melt, quench and vibrations of the glass with PET-MAD, 6 runs (102 atoms): 1,487 to 1,581 s each on 4 vCPUs (AMD EPYC).", "r²SCAN relaxation of the glass in our DFT code, 6 runs (102 atoms): 207 to 460 s each on 16 vCPUs (AMD EPYC).", "levels of the glass in our DFT code, once with HSE06 and twice with dielectric-dependent PBE0, 6 runs (102 atoms): 228 to 411 s each on 16 vCPUs (AMD EPYC).", "melt and quench of the insulator on the channel with PET-MAD, 10 runs (276 atoms): 1,084 to 2,004 s each on 16 vCPUs (AMD EPYC).", "r²SCAN relaxation of the stack in our DFT code, 10 runs (372 atoms): 209 to 361 s each on 16 vCPUs (AMD EPYC)."]}